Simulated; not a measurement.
{"formula": "Sc3Se", "space_group": "Cmcm", "property": "altermagnetism and spin splitting", "method": {"name": "r²SCAN", "program": "dft", "known_error": "Its classing of a given order agreed with a second analysis for all 137 antiferromagnets in our tests, so it is as sure as the calculated order and structure."}, "notes": ["The remaining notes are on the crystal's structure and ground state.", "r²SCAN can give a metal moments that are too large, or that the real one lacks, and can choose the wrong order."], "caution": "The crystal's structure or ground state is in some doubt; see the notes after the results.", "values": {"is_altermagnet": false, "largest_spin_moment_within_a_sphere_μB": 0.22}, "structure": {"cell": {"a": 3.63, "b": 10.995, "c": 8.538}, "sites": [["Sc", "4c", 0, 0.0649, 0.25], ["Sc", "8f", 0, 0.362, 0.0441], ["Se", "4c", 0, 0.7623, 0.25]], "relaxed_in": "r²SCAN", "starting_structure": "a calculated one from the Alexandria database"}, "ground_state": {"method": "r²SCAN", "program": "dft", "energy_above_hull_meV_per_atom": 25, "magnetic_order": "antiferromagnetic", "kind_of_order_is_decided_in_this_method": false}, "notes_on_the_results": {"notes": ["In the calculated order, spins are parallel out to 3.63 Å, and opposed in all of the Sc1–Sc1 pairs at 4.50 Å and in half at 5.79 Å. An element's sites are numbered as they come in the structure. The real crystal's pattern can be another.", "It isn't an altermagnet, since an inversion takes one spin's atoms to the other's, which makes the two spins' bands the same at every k-point. None of the orders that were searched is one.", "The remaining notes are on the crystal's structure and ground state.", "The magnetic order is undecided, since the lowest states are too close to rank with confidence."]}}